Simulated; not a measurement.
{"formula": "Mg2GaPN4", "space_group": "Pmn2_1", "property": "point defect", "of": {"defect": "Ga on Mg's site"}, "method": {"name": "r²SCAN supercell at one k-point, searched from several starting structures in PBEsol, corrected for its size, and set against HSE06's band edges", "program": "VASP 6.6.1, with our DFT code for the band edges and the permittivity, and pydefect 0.10.1 for the correction", "known_error": "This sort of defect wasn't checked systematically, but donors' levels deeper than 0.1 eV were 0.4 eV from measured ones on average, and anion vacancies' 0.6 eV; formation energies were 0.5 eV off for Schottky and Frenkel pairs, nearly all in halides, and a like calculation of neutral oxygen vacancies was 0.8 eV off."}, "notes": ["Charges from +1 to −1 were calculated, in a supercell of 64 atoms whose images lie 9.8 Å apart. There, at one mean-value k-point, away from Γ, VASP relaxed twelve defect structures with PBEsol, and then, with r²SCAN, the best at each charge that the defect held. A relaxation stops, often at its first step in the second functional, once it is predicted to gain under 4 meV more in the first or 8 meV in the second, and that gain is counted. One that runs out of steps may have up to 50 meV left. The size correction (after Kumagai and Oba) uses a static permittivity of 7.3 to 9.7 by axis.", "The remaining notes are on the crystal's structure and ground state.", "The gap in r²SCAN is typically 20 to 30% too narrow, by our tests."], "caution": "Some of these results are doubtful; see the notes after them.", "values": {"host_band_gap_eV": 4.05, "stable_charges": [1, -1], "further_charges_may_be_stable": true, "transition_levels": [{"charges": "+1/-1", "above_valence_band_eV": 3.77, "below_conduction_band_eV": 0.28}], "formation_energy_with_fermi_level_at_valence_band_top_eV": {"+1": -1.9, "-1": 5.65}, "formation_energy_with_fermi_level_in_mid_gap_eV": 0.13, "growth_for_these_energies": {"favours_the_defect": "most", "chemical_potentials_from_elements_at_0_K_eV": {"Ga": -0.28, "Mg": -1.44}, "in_equilibrium_with": ["the phases into which the crystal would decompose, in its place", "N₂ gas at 1000 K and 1 bar", "solid GaN from the Materials Project", "solid Mg₂PN₃ from the Materials Project", "solid GaP from the Materials Project"]}, "opposite_growth": {"chemical_potentials_from_elements_at_0_K_eV": {"Ga": -0.28, "Mg": -0.85}, "in_equilibrium_with": ["the phases into which the crystal would decompose, in its place", "N₂ gas at 1000 K and 1 bar", "solid GaN from the Materials Project", "solid Mg₃N₂ from the Materials Project"], "adds_to_formation_energy_eV": 0.59}}, "structure": {"cell": {"a": 6.144, "b": 5.633, "c": 5.075}, "sites": [["Mg", "4b", 0.2479, 0.171, 0], ["Ga", "2a", 0, 0.3542, 0.4933], ["P", "2a", 0, 0.6644, 0.9904], ["N", "2a", 0, 0.3924, 0.1112], ["N", "2a", 0, 0.6553, 0.667], ["N", "4b", 0.2226, 0.8126, 0.089]], "relaxed_in": "r²SCAN", "starting_structure": "a calculated one from the Alexandria database"}, "ground_state": {"method": "r²SCAN", "program": "our DFT code", "energy_above_hull_meV_per_atom": 34, "magnetic_order": "none"}, "notes_on_the_results": {"notes": ["Aligned by the mean electrostatic potential, HSE06's valence-band top lies 0.68 eV below r²SCAN's, and its conduction-band bottom 0.24 eV above r²SCAN's, whose gap is 3.13 eV with the supercell's settings. Unless it is said below, a deep level stays put while those edges move, so its depth changes by that edge's shift.", "The level (+1/−1) is where those two charges cross, but the charge 0 may be stable between them, since the search for a trapped electron found only one that has at most a quarter of its orbital on any one atom, and whose depth this method can't give. The charge of −1 may not be stable at all, since the state at a charge of 0 may lie lower.", "At a charge of +1, it has 4 N at 1.94 to 2.00 Å, where Mg had 4 N at 2.02 to 2.10 Å. At a charge of −1, it has 4 N at 1.93 to 2.31 Å, where Mg had 4 N at 2.02 to 2.10 Å, and lies 0.4 Å off the site, and one N atom has moved 1.1 Å off its site.", "These energies put the crystal 34 meV per atom above its competing phases of other formulas, so it is taken as level with them, which narrows the chemical potentials' range or fixes them.", "These further numbers aren't settled. At a charge of 0 the search for a trapped electron found one that is bound by 0.17 eV, but only 23% of it lies on its leading atom. The distortion that traps the electron costs 1.15 eV, so that its light would peak at 2.73 eV.", "N₂ is taken as no richer than at 1000 K and 1 bar, and all else is at 0 K. With the Fermi level less than 1.90 eV above the valence-band top its energy is below zero, so it would form until it had pushed the Fermi level back.", "Only the nearest neighbours are listed, so longer bonds may be left out. HSE06 often makes so wide a gap too narrow, by a few tenths of an eV or, in the widest, by over 2 eV, so levels may lie further from one edge or both than is given, and one just inside the true gap may be missed. The edges' error also passes into the formation energies of charged states, and of those with a shallow or localised carrier."]}, "run_times": {"this_property": ["Our DFT code, r²SCAN single point (16 atoms, 54 k-points): 19 s on 4 vCPUs (Intel Xeon Platinum 8375C).", "Our DFT code, HSE06 single point with band energies (16 atoms, 36 k-points, bands at 1 k-point): 40 s on 16 vCPUs (AMD EPYC).", "Our DFT code, r²SCAN single point with band energies (16 atoms, 108 k-points, bands at 4 k-points): 10 s on 4 vCPUs (Intel Xeon 6975P-C).", "Our DFT code, r²SCAN DFPT Γ-point phonons, permittivity and Born charges with their ground state (16 atoms, 54 k-points, further k-points of its own for the field's response): 47 s on 16 vCPUs (AMD EPYC).", "pydefect, finite-size charge corrections, 17 runs: 2 to 3 s each on 4 vCPUs (AMD EPYC), summing to 46 s.", "Its runs, timed or not, include those on the perfect crystal, and any on an element, but not those behind its hull of competing phases."]}}